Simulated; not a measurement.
{"formula": "Cu2(AsO4)Cl", "space_group": "P2_1/m", "property": "electric field gradients and quadrupole couplings", "method": {"name": "r²SCAN+U (U = 3 eV on Cu)", "program": "dft", "known_error": "In our tests on 74 crystals, none a known magnet or with a U, 83 quadrupole couplings lay typically 10% from the measured ones, but small ones can be far off, and in four salts with nearly degenerate d orbitals Fe's Mössbauer splittings were mostly 1.6 to 3 times too large."}, "notes": ["The gradients are for atoms at rest. Vzz is the tensor's principal value of largest size. A coupling is the size of eQVzz/h, for the isotope's tabulated quadrupole moment Q (Stone, IAEA, INDC(NDS)-0833, 2021). A site's number counts its element's sites in the structure's order.", "The gradients are those of the magnetic state, whose order, uneven filling of the orbitals or slight distortion can give a site a gradient or an asymmetry that the structure's symmetry forbids. Where it makes a site's atoms differ, the largest is given. An NQR line leaves out the hyperfine field of that order, which would split it.", "The remaining notes are on the crystal's structure and ground state.", "In our tests on ten oxides and oxychlorides of divalent Cu, the gap in r²SCAN with a U missed measured ones by 0.4 eV on average, and was from 1.0 too narrow to 0.4 too wide.", "r²SCAN+U can choose the wrong magnetic order, or give one to a crystal that really has none."], "caution": "Some of these results are doubtful; see the notes after them.", "structure": {"cell": {"a": 5.211, "b": 6.719, "c": 6.409, "beta": 93.22}, "sites": [["Cu", "2a", 0, 0, 0], ["Cu", "2e", 0.3827, 0.25, 0.2427], ["As", "2e", 0.5327, 0.25, 0.7576], ["O", "2e", 0.3055, 0.25, 0.9408], ["O", "2e", 0.36, 0.25, 0.5341], ["O", "4f", 0.2721, 0.5468, 0.213], ["Cl", "2e", 0.848, 0.25, 0.2304]], "relaxed_in": "r²SCAN+U (U = 3 eV on Cu)", "starting_structure": "a calculated one from the Materials Project"}, "values": {"sites": {"Cu1": {"Vzz_1e21_V_per_m2": 16.6, "asymmetry": 0.82, "Vzz_axis": "towards a neighbouring O", "isotope": "63Cu", "quadrupole_coupling_size_MHz": 88.5, "highest_NQR_line_MHz": 48.9}, "Cu2": {"Vzz_1e21_V_per_m2": 16.6, "asymmetry": 0.88, "Vzz_axis": "towards a neighbouring O", "isotope": "63Cu", "quadrupole_coupling_size_MHz": 88.5, "highest_NQR_line_MHz": 49.7}, "As": {"Vzz_1e21_V_per_m2": -5.34, "asymmetry": 0.03, "isotope": "75As", "quadrupole_coupling_size_MHz": 40.2, "highest_NQR_line_MHz": 20.1}, "O1": {"Vzz_1e21_V_per_m2": 12.3, "asymmetry": 0.42, "isotope": "17O", "quadrupole_coupling_size_MHz": 7.63, "highest_NQR_line_MHz": 2.22}, "O2": {"Vzz_1e21_V_per_m2": 14.6, "asymmetry": 0.26, "isotope": "17O", "quadrupole_coupling_size_MHz": 9.06, "highest_NQR_line_MHz": 2.68}, "O3": {"Vzz_1e21_V_per_m2": 12.7, "asymmetry": 0.75, "isotope": "17O", "quadrupole_coupling_size_MHz": 7.83, "highest_NQR_line_MHz": 2.16}, "Cl": {"Vzz_1e21_V_per_m2": -7.14, "asymmetry": 0.63, "isotope": "35Cl", "quadrupole_coupling_size_MHz": 14.1, "highest_NQR_line_MHz": 7.51}}}, "ground_state": {"method": "r²SCAN+U", "program": "dft", "energy_above_hull_meV_per_atom": 32, "magnetic_order": "antiferromagnetic"}, "notes_on_the_results": {"notes": ["By Löwdin's projections, Cu1's d orbitals hold 9.29 electrons, and dxy + dx²−y² − (dxz + dyz)/2 − dz² is +0.63, with z along the axis of Vzz; Cu2's d orbitals hold 9.24 electrons, and dxy + dx²−y² − (dxz + dyz)/2 − dz² is +0.62, with z along the axis of Vzz. These counts move charge from anions to cations, so they compare only between sites with like neighbours, and to about 0.03 electron. A positive imbalance makes Vzz more positive, but uneven p orbitals, which aren't counted, often outweigh it.", "Where the asymmetry is near 1, Vzz's sign and axis say little.", "The remaining notes are on the crystal's structure and ground state.", "The electrons with a U may settle in several states, and this is the lowest that a search found in this cell."]}, "run_times": {"this_property": ["r²SCAN+U single point with electric field gradients (32 atoms, 84 k-points, spin-polarised): 44 s on 16 vCPUs (AMD EPYC).", "r²SCAN+U single point (32 atoms, 84 k-points, spin-polarised): 47 s on 16 vCPUs (AMD EPYC).", "Together these used 24 vCPU-minutes."]}}